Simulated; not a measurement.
{"formula": "Ti2GaC", "space_group": "P6_3/mmc", "property": "plasma frequency and Fermi velocity", "method": {"name": "r²SCAN", "program": "The DFT code and BoltzTraP2 26.3.1", "known_error": "In our tests on 28 metals, its plasma frequencies missed the measured ones by 13% in the median and were mostly too high, most of all in the magnets Fe and FeSn, at 1.7 and 2.6 times the measured."}, "notes": ["BoltzTraP2 interpolated the bands from 2560 irreducible k-points. The sums over the Fermi surface are at 300 K, without spin–orbit coupling. The plasma frequency is Drude's, unscreened. All electrons are taken to have one mean free path λ, which isn't calculated. Correlations that make electrons heavier are left out."], "values": {"plasma_frequency_eV": 3.88, "rms_fermi_velocity_1e5_m_per_s": 4.96, "resistivity_times_mean_free_path_1e-16_ohm_m2": 16.8, "lowest_plasma_frequency_eV": 1.96, "highest_plasma_frequency_eV": 4.54, "resistivity_times_mean_free_path_along_best_axis_1e-16_ohm_m2": 12.6, "resistivity_times_mean_free_path_along_worst_axis_1e-16_ohm_m2": 52.2}, "structure": {"cell": {"a": 3.068, "c": 13.356}, "sites": [["Ti", "4f", "1/3", "2/3", 0.5855], ["Ga", "2c", "1/3", "2/3", 0.25], ["C", "2a", 0, 0, 0]], "relaxed_in": "r²SCAN", "starting_structure": "a calculated one from the Materials Project"}, "ground_state": {"method": "r²SCAN", "program": "dft", "energy_above_hull_meV_per_atom": 0, "magnetic_order": "none"}, "notes_on_the_results": {"notes": ["The plasma frequency is 4.54 eV in the ab plane and 1.96 along c, with a root mean square of 3.88.", "The resistivity times λ is 12.6 × 10⁻¹⁶ Ω m² in the ab plane and 52.2 along c, with a harmonic mean of 16.8."]}, "run_times": {"this_property": ["r²SCAN single point with band energies, 2 runs (8 atoms, 507 k-points): 8 s (bands at 144 k-points) and 19 s (bands at 81 k-points) on 4 vCPUs.", "r²SCAN single point with band energies, 7 runs (8 atoms, 507 k-points): from 4 s (bands at 320 k-points) to 18 s (bands at 2,560 k-points) on 16 vCPUs, summing to 54 s.", "BoltzTraP2, band interpolation and Boltzmann transport, 5 runs (8 atoms, 5 bands): from 7 s (81 irreducible k-points) to 88 s (2,560 irreducible k-points) on 4 vCPUs (AMD EPYC), summing to 2.1 min.", "Together these used 25 vCPU-minutes."]}}